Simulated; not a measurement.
{"series": "recombinative desorption, as the reaction changes (crystal: Si; face: (110); cover of the other sites: H; site: two bonded surface atoms; site's atoms: Si and Ge)", "what_changes": "the reaction", "about": "These values are gathered from the members' own records, and the series may have further members that aren't given here. A pair of members is compared in the methods that have both. The methods disagree on it if two put it in opposite orders, each by more than any stated margin, and it's otherwise too close to tell if one is within that margin. Signs are counted likewise. A percentage is null where the mean size is within the margin. Agreement between methods doesn't show that they're right.", "quantities": [{"quantity": "the barrier from the lowest earlier minimum on the surface to the saddle, in eV", "methods_and_checks": ["Plane-wave PAW DFT on slabs in VASP 6.6.1, with no zero-point terms. A learned potential proposed the structures, r²SCAN+rVV10 converged them, and any other method is a single point on those. This sort of step missed our check against measurements. Against 6 measured barriers to the desorption of H₂ from Si, Ge and diamond, and of HCl and HBr from Ge, with zero-point terms added and the lowest of our mechanisms for each, r²SCAN+rVV10 was off by 0.33 eV on average (15% of their mean size), and too high in 4. On the same structures the error was 0.34 eV (15%) in HSE06-D3(BJ), 0.43 eV (19%) in rev-vdW-DF2, 0.49 eV (21%) in RPBE. Of 8 differences over 0.3 eV between those cases, r²SCAN+rVV10 had the right sign in 8, and was off by 0.63 eV (39%) on average. Most of the references rest on desorption peaks with an assumed prefactor, and are uncertain by about 15%. The largest misses, on diamond, are each for one mechanism. These checks, and any counts of repeated searches, are from calculations in our DFT code, another code. On our DFT code's structures for 81 cases, VASP's barriers and energies differed from that code's by a mean 0.016 eV in r²SCAN+rVV10 (1.4% of their mean size), by 0.009 eV or less in HSE06-D3(BJ) and RPBE (under 1%), and by 0.031 eV in rev-vdW-DF2 (3%). In the 38 quickest of 64 cases that were repeated whole, r²SCAN+rVV10's values differed by a median 0.013 eV (1%). But three of those searches ended with another path or site, and had values up to fourfold, or 1.5 eV, apart. RPBE has no dispersion term, so can put a state that dispersion binds, as it does a large adsorbed molecule, far too high. The methods' agreement is therefore also counted without it. A value “on a cluster” is a hybrid's on the slab, corrected to the named method on a cluster that is cut from it, and so isn't independent of that hybrid's."], "members": [{"member": "F* + H* → HF(g), at two bonded surface atoms (Si–F and Ge–H)", "r²SCAN+rVV10": 2.79, "CCSD(T) on a cluster": 3.01, "HSE06-D3(BJ)": 2.79, "rev-vdW-DF2": 2.56, "RPBE": 2.61, "ωB97M-V on a cluster": 2.92}, {"member": "I* + H* → HI(g), at two bonded surface atoms (Si–I and Ge–H)", "note": "Its own record lists a doubt. Its saddle is very loose, or another motion's.", "r²SCAN+rVV10": 2.46, "CCSD(T) on a cluster": 2.67, "HSE06-D3(BJ)": 2.52, "rev-vdW-DF2": 2.19, "RPBE": 1.91, "ωB97M-V on a cluster": 2.69}], "agreement": {"margin": 0.03, "all methods but CCSD(T) on a cluster and RPBE and ωB97M-V on a cluster": {"on_each_member's_sign": {"agree": 2, "disagree": 0}, "on_each_pair's_order": {"agree": 1, "disagree": 0}}, "all methods": {"on_each_member's_sign": {"agree": 2, "disagree": 0}, "on_each_pair's_order": {"agree": 1, "disagree": 0}}, "HSE06-D3(BJ) against r²SCAN+rVV10": {"on_each_member's_sign": {"agree": 2, "disagree": 0}, "on_each_pair's_order": {"agree": 1, "disagree": 0}, "mean_difference": 0.03, "mean_absolute_difference_as_percent_of_the_mean_size": 1.1, "mean_absolute_difference_in_changes_between_members_as_percent_of_their_mean_size": 18.2}, "rev-vdW-DF2 against r²SCAN+rVV10": {"on_each_member's_sign": {"agree": 2, "disagree": 0}, "on_each_pair's_order": {"agree": 1, "disagree": 0}, "mean_difference": -0.25, "mean_absolute_difference_as_percent_of_the_mean_size": 9.5, "mean_absolute_difference_in_changes_between_members_as_percent_of_their_mean_size": 12.1}, "CCSD(T) on a cluster against r²SCAN+rVV10": {"on_each_member's_sign": {"agree": 2, "disagree": 0}, "on_each_pair's_order": {"agree": 1, "disagree": 0}, "mean_difference": 0.215, "mean_absolute_difference_as_percent_of_the_mean_size": 8.2, "mean_absolute_difference_in_changes_between_members_as_percent_of_their_mean_size": 3.0}, "RPBE against r²SCAN+rVV10": {"on_each_member's_sign": {"agree": 2, "disagree": 0}, "on_each_pair's_order": {"agree": 1, "disagree": 0}, "mean_difference": -0.365, "mean_absolute_difference_as_percent_of_the_mean_size": 13.9, "mean_absolute_difference_in_changes_between_members_as_percent_of_their_mean_size": 112.1}, "ωB97M-V on a cluster against r²SCAN+rVV10": {"on_each_member's_sign": {"agree": 2, "disagree": 0}, "on_each_pair's_order": {"agree": 1, "disagree": 0}, "mean_difference": 0.18, "mean_absolute_difference_as_percent_of_the_mean_size": 6.9, "mean_absolute_difference_in_changes_between_members_as_percent_of_their_mean_size": 30.3}}}, {"quantity": "the largest rise on the whole way from the reactants to the products, any desorption included, in eV", "methods_and_checks": ["Plane-wave PAW DFT on slabs in VASP 6.6.1, with no zero-point terms. A learned potential proposed the structures, r²SCAN+rVV10 converged them, and any other method is a single point on those. This sort of step missed our check against measurements. Against 6 measured barriers to the desorption of H₂ from Si, Ge and diamond, and of HCl and HBr from Ge, with zero-point terms added and the lowest of our mechanisms for each, r²SCAN+rVV10 was off by 0.33 eV on average (15% of their mean size), and too high in 4. On the same structures the error was 0.34 eV (15%) in HSE06-D3(BJ), 0.43 eV (19%) in rev-vdW-DF2, 0.49 eV (21%) in RPBE. Of 8 differences over 0.3 eV between those cases, r²SCAN+rVV10 had the right sign in 8, and was off by 0.63 eV (39%) on average. Most of the references rest on desorption peaks with an assumed prefactor, and are uncertain by about 15%. The largest misses, on diamond, are each for one mechanism. These checks, and any counts of repeated searches, are from calculations in our DFT code, another code. On our DFT code's structures for 81 cases, VASP's barriers and energies differed from that code's by a mean 0.016 eV in r²SCAN+rVV10 (1.4% of their mean size), by 0.009 eV or less in HSE06-D3(BJ) and RPBE (under 1%), and by 0.031 eV in rev-vdW-DF2 (3%). In the 38 quickest of 64 cases that were repeated whole, r²SCAN+rVV10's values differed by a median 0.013 eV (1%). But three of those searches ended with another path or site, and had values up to fourfold, or 1.5 eV, apart. RPBE has no dispersion term, so can put a state that dispersion binds, as it does a large adsorbed molecule, far too high. The methods' agreement is therefore also counted without it. A value “on a cluster” is a hybrid's on the slab, corrected to the named method on a cluster that is cut from it, and so isn't independent of that hybrid's."], "members": [{"member": "F* + H* → HF(g), at two bonded surface atoms (Si–F and Ge–H)", "r²SCAN+rVV10": 2.89, "CCSD(T) on a cluster": 3.01, "HSE06-D3(BJ)": 2.79, "rev-vdW-DF2": 2.56, "RPBE": 2.61, "ωB97M-V on a cluster": 2.92}, {"member": "I* + H* → HI(g), at two bonded surface atoms (Si–I and Ge–H)", "note": "Its own record lists a doubt.", "r²SCAN+rVV10": 2.73, "CCSD(T) on a cluster": 2.84, "HSE06-D3(BJ)": 2.85, "rev-vdW-DF2": 2.46, "RPBE": 1.91, "ωB97M-V on a cluster": 2.86}], "agreement": {"margin": 0.03, "all methods but CCSD(T) on a cluster and RPBE and ωB97M-V on a cluster": {"on_each_member's_sign": {"agree": 2, "disagree": 0}, "on_each_pair's_order": {"agree": 0, "disagree": 1}}, "all methods": {"on_each_member's_sign": {"agree": 2, "disagree": 0}, "on_each_pair's_order": {"agree": 0, "disagree": 1}}, "HSE06-D3(BJ) against r²SCAN+rVV10": {"on_each_member's_sign": {"agree": 2, "disagree": 0}, "on_each_pair's_order": {"agree": 0, "disagree": 1}, "mean_difference": 0.01, "mean_absolute_difference_as_percent_of_the_mean_size": 3.9, "mean_absolute_difference_in_changes_between_members_as_percent_of_their_mean_size": 137.5}, "rev-vdW-DF2 against r²SCAN+rVV10": {"on_each_member's_sign": {"agree": 2, "disagree": 0}, "on_each_pair's_order": {"agree": 1, "disagree": 0}, "mean_difference": -0.3, "mean_absolute_difference_as_percent_of_the_mean_size": 10.7, "mean_absolute_difference_in_changes_between_members_as_percent_of_their_mean_size": 37.5}, "CCSD(T) on a cluster against r²SCAN+rVV10": {"on_each_member's_sign": {"agree": 2, "disagree": 0}, "on_each_pair's_order": {"agree": 1, "disagree": 0}, "mean_difference": 0.115, "mean_absolute_difference_as_percent_of_the_mean_size": 4.1, "mean_absolute_difference_in_changes_between_members_as_percent_of_their_mean_size": 6.2}, "RPBE against r²SCAN+rVV10": {"on_each_member's_sign": {"agree": 2, "disagree": 0}, "on_each_pair's_order": {"agree": 1, "disagree": 0}, "mean_difference": -0.55, "mean_absolute_difference_as_percent_of_the_mean_size": 19.6, "mean_absolute_difference_in_changes_between_members_as_percent_of_their_mean_size": 337.5}, "ωB97M-V on a cluster against r²SCAN+rVV10": {"on_each_member's_sign": {"agree": 2, "disagree": 0}, "on_each_pair's_order": {"agree": 1, "disagree": 0}, "mean_difference": 0.08, "mean_absolute_difference_as_percent_of_the_mean_size": 2.8, "mean_absolute_difference_in_changes_between_members_as_percent_of_their_mean_size": 62.5}}}, {"quantity": "the reaction energy, in eV", "methods_and_checks": ["Plane-wave PAW DFT on slabs in VASP 6.6.1, with no zero-point terms. A learned potential proposed the structures, r²SCAN+rVV10 converged them, and any other method is a single point on those. This sort of step missed our check against measurements. Against 6 measured barriers to the desorption of H₂ from Si, Ge and diamond, and of HCl and HBr from Ge, with zero-point terms added and the lowest of our mechanisms for each, r²SCAN+rVV10 was off by 0.33 eV on average (15% of their mean size), and too high in 4. On the same structures the error was 0.34 eV (15%) in HSE06-D3(BJ), 0.43 eV (19%) in rev-vdW-DF2, 0.49 eV (21%) in RPBE. Of 8 differences over 0.3 eV between those cases, r²SCAN+rVV10 had the right sign in 8, and was off by 0.63 eV (39%) on average. Most of the references rest on desorption peaks with an assumed prefactor, and are uncertain by about 15%. The largest misses, on diamond, are each for one mechanism. These checks, and any counts of repeated searches, are from calculations in our DFT code, another code. On our DFT code's structures for 81 cases, VASP's barriers and energies differed from that code's by a mean 0.016 eV in r²SCAN+rVV10 (1.4% of their mean size), by 0.009 eV or less in HSE06-D3(BJ) and RPBE (under 1%), and by 0.031 eV in rev-vdW-DF2 (3%). In the 38 quickest of 64 cases that were repeated whole, r²SCAN+rVV10's values differed by a median 0.013 eV (1%). But three of those searches ended with another path or site, and had values up to fourfold, or 1.5 eV, apart. RPBE has no dispersion term, so can put a state that dispersion binds, as it does a large adsorbed molecule, far too high. The methods' agreement is therefore also counted without it. A value “on a cluster” is a hybrid's on the slab, corrected to the named method on a cluster that is cut from it, and so isn't independent of that hybrid's."], "members": [{"member": "F* + H* → HF(g), at two bonded surface atoms (Si–F and Ge–H)", "r²SCAN+rVV10": 2.89, "CCSD(T) on a cluster": 2.85, "HSE06-D3(BJ)": 2.71, "rev-vdW-DF2": 2.54, "RPBE": 2.26, "ωB97M-V on a cluster": 2.9}, {"member": "I* + H* → HI(g), at two bonded surface atoms (Si–I and Ge–H)", "note": "Its own record lists a doubt.", "r²SCAN+rVV10": 2.73, "CCSD(T) on a cluster": 2.84, "HSE06-D3(BJ)": 2.85, "rev-vdW-DF2": 2.46, "RPBE": 1.9, "ωB97M-V on a cluster": 2.86}], "agreement": {"margin": 0.03, "all methods but CCSD(T) on a cluster and RPBE and ωB97M-V on a cluster": {"on_each_member's_sign": {"agree": 2, "disagree": 0}, "on_each_pair's_order": {"agree": 0, "disagree": 1}}, "all methods": {"on_each_member's_sign": {"agree": 2, "disagree": 0}, "on_each_pair's_order": {"agree": 0, "disagree": 1}}, "HSE06-D3(BJ) against r²SCAN+rVV10": {"on_each_member's_sign": {"agree": 2, "disagree": 0}, "on_each_pair's_order": {"agree": 0, "disagree": 1}, "mean_difference": -0.03, "mean_absolute_difference_as_percent_of_the_mean_size": 5.3, "mean_absolute_difference_in_changes_between_members_as_percent_of_their_mean_size": 187.5}, "rev-vdW-DF2 against r²SCAN+rVV10": {"on_each_member's_sign": {"agree": 2, "disagree": 0}, "on_each_pair's_order": {"agree": 1, "disagree": 0}, "mean_difference": -0.31, "mean_absolute_difference_as_percent_of_the_mean_size": 11.0, "mean_absolute_difference_in_changes_between_members_as_percent_of_their_mean_size": 50.0}, "CCSD(T) on a cluster against r²SCAN+rVV10": {"on_each_member's_sign": {"agree": 2, "disagree": 0}, "on_each_pair's_order": {"agree": 0, "disagree": 0, "too_close_to_tell": 1}, "mean_difference": 0.035, "mean_absolute_difference_as_percent_of_the_mean_size": 2.7, "mean_absolute_difference_in_changes_between_members_as_percent_of_their_mean_size": 93.7}, "RPBE against r²SCAN+rVV10": {"on_each_member's_sign": {"agree": 2, "disagree": 0}, "on_each_pair's_order": {"agree": 1, "disagree": 0}, "mean_difference": -0.73, "mean_absolute_difference_as_percent_of_the_mean_size": 26.0, "mean_absolute_difference_in_changes_between_members_as_percent_of_their_mean_size": 125.0}, "ωB97M-V on a cluster against r²SCAN+rVV10": {"on_each_member's_sign": {"agree": 2, "disagree": 0}, "on_each_pair's_order": {"agree": 1, "disagree": 0}, "mean_difference": 0.07, "mean_absolute_difference_as_percent_of_the_mean_size": 2.5, "mean_absolute_difference_in_changes_between_members_as_percent_of_their_mean_size": 75.0}}}]}